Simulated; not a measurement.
{"material": "6 layers of WS₂, stacked as AbA CaC BcB CaC AbA BcB", "series": ["6 layers of WS₂: the stacking changes"], "method": "Plane-wave PAW DFT in VASP, with static nuclei and a dipole correction, for a free-standing stack. It's relaxed in r²SCAN+rVV10 at 380 eV and 12×12 k-points, and again in each of rev-vdW-DF2, optB86b-vdW and LDA, on that method's own lattice. The lattice is the lone layer's. HSE06-D3(BJ) gives single points on the r²SCAN+rVV10 structures, at 350 eV and 6×6 k-points. Levels are generalised Kohn–Sham ones, on the mesh and the lines of symmetry, or for HSE06 on its mesh and at the main method's edges and valleys. Spin–orbit coupling is left out unless it's named, and starts with spin were tried in r²SCAN+rVV10. Each layer's type of structure is assumed, and it may never have been made in that form. The stacking is chosen, and keeps its threefold symmetry. It needn't be the lowest. The FFT grids are set by hand, so that compared runs share them, and VASP warns wherever one is under its accurate size.", "definitions": "A stacking's letters are its planes' sites from the bottom, with capitals for the anions and a space between layers. Two layers are parallel if the sites run the same way from the first plane of each to its second. The binding energy is against the layers alone on the same lattice, per area of one interface, and a spacing is between the facing planes of atoms. The potential's step is the electrostatic potential in the vacuum above less that below, and so is positive where the dipole points up. An electron's vacuum level is that much higher below than above. The polarisation is the dipole per area, which is ε₀ times the step. The moved electrons are those that cross the middle of a gap as the layers are put together.", "known_errors": ["Against measurements, r²SCAN+rVV10's mean absolute error, as a share of their mean, is 16% for the steps of BN's and four dichalcogenides' parallel stacks of 2 to 6 layers (chiefly Wang et al., arXiv:2108.07659, and Cao et al., arXiv:2407.20303; 14 values, mostly too low; 18% in changes between like cases, with 13 of 16 the right way; mark met); 0.3% for hexagonal layers' lattice constants, against their bulk crystals' (11 values, mostly too high; 2.2% in changes between like cases, with 53 of 53 the right way; mark met); 1.6% for the distances between layers' middles, against their bulk crystals' (13 values, mostly too high; 3.4% in changes between like cases, with 67 of 67 the right way; mark met). The marks are our own, and were set beforehand.", "r²SCAN+rVV10's steps are 10% off measured ones in bilayers and 20% in thicker stacks, for BN and dichalcogenides. It puts MoS₂'s above those of WS₂, MoSe₂ and WSe₂, where the one study of all four puts it lowest.", "The LDA has no long-range dispersion. Its binding energies in an early sample of bilayers differ from r²SCAN+rVV10's by 34% (144 cases, mostly below, and 50% at worst).", "Band edges and gaps weren't checked against measurements. These methods' gaps, HSE06's included, are usually under a free layer's quasiparticle gap."], "layers": [{"layer": "WS₂", "structure": "trigonal prismatic (H)", "r²SCAN+rVV10": {"own_lattice_constant_A": 3.173, "strain_percent": 0.0, "size_of_its_own_step_V": 0.0}}], "each_layer_against_the_one_below": ["parallel", "parallel", "parallel", "parallel", "parallel"], "lattice_constant_A": {"r²SCAN+rVV10": 3.173, "rev-vdW-DF2": 3.17, "optB86b-vdW": 3.168, "LDA": 3.131}, "binding_energy_meV_per_A2": {"r²SCAN+rVV10": 22.39, "LDA": 12.09}, "spacings_from_the_bottom_A": {"r²SCAN+rVV10": [3.132, 3.121, 3.119, 3.121, 3.132], "rev-vdW-DF2": [3.051, 3.051, 3.051, 3.051, 3.051], "optB86b-vdW": [3.067, 3.065, 3.065, 3.065, 3.067], "LDA": [2.934, 2.943, 2.944, 2.941, 2.934]}, "potential's_step_mV": {"r²SCAN+rVV10": -55.2, "rev-vdW-DF2": -61.1, "optB86b-vdW": -57.8, "LDA": -78.6, "HSE06-D3(BJ)": -49.5}, "methods_agree_on_its_sign": "yes", "polarisation_pC_per_m": {"r²SCAN+rVV10": -0.489, "rev-vdW-DF2": -0.541, "optB86b-vdW": -0.512, "LDA": -0.696, "HSE06-D3(BJ)": -0.438}, "rise_of_the_mean_potential_at_the_atoms_from_each_layer_to_the_next_mV": {"r²SCAN+rVV10": [60.5, 55.1, -54.9, -55.3, -60.4], "rev-vdW-DF2": [68.8, 60.8, -60.7, -61.2, -68.8], "rev-vdW-DF2 with spin–orbit coupling": [68.4, 60.3, -60.2, -60.8, -68.4], "optB86b-vdW": [64.4, 57.4, -57.4, -57.9, -64.4], "LDA": [91.3, 78.0, -77.9, -78.6, -91.4], "HSE06": [54.2, 49.3, -49.2, -49.6, -54.2]}, "electrons_moved_up_across_each_gap_1e12_per_cm2": {"r²SCAN+rVV10": [-1.69, -1.71, 1.72, 1.69, 1.7]}, "gap_eV": {"r²SCAN+rVV10": 1.214, "rev-vdW-DF2": 1.035, "rev-vdW-DF2 with spin–orbit coupling": 0.905, "optB86b-vdW": 1.067, "LDA": 0.898, "HSE06": 1.646}, "valence_and_conduction_edges_against_the_vacuum_above_eV": {"r²SCAN+rVV10": [-5.403, -4.189], "rev-vdW-DF2": [-5.45, -4.414], "rev-vdW-DF2 with spin–orbit coupling": [-5.444, -4.539], "optB86b-vdW": [-5.413, -4.346], "LDA": [-5.392, -4.495], "HSE06": [-5.595, -3.949]}, "their_places": {"r²SCAN+rVV10": ["Γ, with 2%, 7%, 15%, 30%, 35% and 12% on the layers from the bottom", "0.53 of the way from Γ to K, with 5%, 21%, 41%, 24%, 8% and 2% on the layers from the bottom"], "rev-vdW-DF2 with spin–orbit coupling": ["Γ, with 1%, 6%, 12%, 28%, 39% and 14% on the layers from the bottom", "0.53 of the way from Γ to K, with 5%, 21%, 42%, 24%, 7% and 1% on the layers from the bottom"], "HSE06": ["Γ, with 2%, 9%, 17%, 30%, 32% and 10% on the layers from the bottom", "K, with 0%, 0%, 100%, 0%, 0% and 0% on the layers from the bottom"]}, "r²SCAN+rVV10_structure": {"cell_A": [[2.7482, -1.5867, 0.0], [2.7482, 1.5867, 0.0], [0.0, 0.0, 49.0]], "fractional_positions": {"S": "0.0000 0.0000 0.1490; 0.0000 0.0000 0.2128; 0.6667 0.6667 0.2767; 0.6667 0.6667 0.3406; 0.3333 0.3333 0.4043; 0.3333 0.3333 0.4682; 0.6667 0.6667 0.5318; 0.6667 0.6667 0.5957; 0.0000 0.0000 0.6594; 0.0000 0.0000 0.7233; 0.3333 0.3333 0.7872; 0.3333 0.3333 0.8510", "W": "0.3333 0.3333 0.1809; 0.0000 0.0000 0.3087; 0.6667 0.6667 0.4362; 0.0000 0.0000 0.5638; 0.3333 0.3333 0.6913; 0.6667 0.6667 0.8191"}}, "run_times": ["r²SCAN+rVV10 relaxation in VASP, 3 runs (3 atoms): 62 to 104 s each on 8 vCPUs (AMD EPYC).", "r²SCAN+rVV10 relaxation in VASP (18 atoms): 768 s on 16 vCPUs (AMD EPYC).", "r²SCAN+rVV10 single point and bands in VASP (18 atoms): 756 s on 32 vCPUs (AMD EPYC).", "rev-vdW-DF2 relaxation in VASP, 2 runs (3 atoms): 58 to 80 s each on 8 vCPUs (AMD EPYC).", "rev-vdW-DF2 relaxation in VASP (18 atoms): 397 s on 16 vCPUs (AMD EPYC).", "rev-vdW-DF2 single point and bands in VASP (18 atoms): 351 s on 32 vCPUs (AMD EPYC).", "rev-vdW-DF2 single point and bands with spin–orbit coupling in VASP (18 atoms): 1,189 s on 32 vCPUs (AMD EPYC).", "optB86b-vdW relaxation in VASP, 2 runs (3 atoms): 81 to 82 s each on 8 vCPUs (AMD EPYC).", "optB86b-vdW relaxation in VASP (18 atoms): 706 s on 16 vCPUs (Intel Xeon).", "optB86b-vdW single point and bands in VASP (18 atoms): 247 s on 32 vCPUs (Intel Xeon).", "LDA relaxation in VASP, 2 runs (3 atoms): 35 to 49 s each on 8 vCPUs (AMD EPYC).", "LDA relaxation in VASP (18 atoms): 1,050 s on 16 vCPUs (Intel Xeon).", "LDA single point and bands in VASP (18 atoms): 200 s on 32 vCPUs (AMD EPYC).", "r²SCAN+rVV10 single points with spin in VASP (18 atoms): 2,469 s on 16 vCPUs (AMD EPYC).", "r²SCAN+rVV10 single points of the layers, together and alone, in VASP (18 atoms): 790 s on 16 vCPUs (AMD EPYC).", "HSE06-D3(BJ) single point in VASP (18 atoms): 2,004 s on 32 vCPUs (AMD EPYC)."]}